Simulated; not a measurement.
{"formula": "Ba2Sb3", "space_group": "P2_1/c", "property": "band gap", "method": {"name": "HSE06, without phonons or spin–orbit coupling, but for the values that name the coupling", "program": "dft"}, "notes": ["HSE06's band edges were sought on its k-mesh, at points where the ground state's bands lie at or near their edges, and where its own levels pointed to a narrower gap. So a place that symmetry doesn't fix is usually taken from those bands, and is only rough.", "Coordinates of k are in the reciprocal axes of the conventional cell."], "caution": "The crystal's structure or ground state is in some doubt; see the notes after the results.", "values": {"band_gap_eV": 0.7, "gap_type": "indirect", "valence_top_at": "near k = (0.33, 0, 0)", "conduction_bottom_at": "near k = (0.19, 0.04, 0.47)", "least_direct_gap_eV": 0.9, "least_direct_gap_at": "near k = (0.2, 0.16, 0.5)", "band_gap_with_spin_orbit_eV": 0.67}, "structure": {"cell": {"a": 6.969, "b": 13.516, "c": 15.881, "beta": 90.25}, "sites": [["Ba", "4e", 0.024, 0.2273, 0.2387], ["Ba", "4e", 0.2478, 0.6229, 0.0077], ["Ba", "4e", 0.2514, 0.126, 0.9922], ["Ba", "4e", 0.4731, 0.5246, 0.2446], ["Sb", "4e", 0.0007, 0.0205, 0.6683], ["Sb", "4e", 0.1024, 0.5484, 0.6581], ["Sb", "4e", 0.2416, 0.1162, 0.4197], ["Sb", "4e", 0.2599, 0.6336, 0.4287], ["Sb", "4e", 0.411, 0.7056, 0.6652], ["Sb", "4e", 0.4935, 0.2295, 0.6593]], "relaxed_in": "r²SCAN+rVV10", "starting_structure": "a calculated one from the Materials Project"}, "ground_state": {"method": "r²SCAN+rVV10", "program": "dft", "energy_above_hull_meV_per_atom": 0, "band_gap_eV": 0.52, "band_gap_with_spin_orbit_eV": 0.5, "magnetic_order": "none"}, "notes_on_the_results": {"notes": ["At their nearest, the two edges' k-points lie 0.23 Å⁻¹ apart.", "HSE06 with spin–orbit coupling gave no result. By the plan of the DFT code, the quick way to the hybrid's levels with spin–orbit coupling needs more memory than this cell's run had here, and no run with more gave a result. Another build or program may need far less.", "The gap with spin–orbit coupling is HSE06's, less the 0.03 eV that the coupling takes from the gap in r²SCAN on this structure.", "The remaining notes are on the crystal's structure and ground state.", "Learned potentials relaxed some other structures of this formula and put them higher, and DFT didn't calculate them, so one may still be lower."], "on_the_method": {"known_error": "In our tests on 27 semiconductors to which it gave under 1 eV, HSE06 missed the measured gap by 0.2 eV on average."}}, "run_times": {"this_property": ["HSE06 single point with band energies, 2 runs (40 atoms, 4 k-points): 75 s (bands at 3 k-points) and 4.3 min (bands at 11 k-points) on 32 vCPUs.", "The DFT code, check of an input that wasn't run, unfinished: 76 s on 32 vCPUs (Intel Xeon).", "r²SCAN single point (40 atoms, 8 k-points): 30 s on 4 vCPUs (AMD EPYC 9R45).", "r²SCAN single point (40 atoms, 36 k-points): 3 s on one H100 GPU.", "r²SCAN single point with band energies (40 atoms, 16 k-points, bands at 68 k-points): 2.0 min on 16 vCPUs (AMD EPYC).", "r²SCAN single point with band energies, 3 runs (40 atoms, 16 k-points): from 3 s (bands at 15 k-points) to 4 s (bands at 40 k-points) on one H100 GPU, summing to 11 s.", "r²SCAN+SOC single point with band energies (40 atoms, 12 k-points, with a search for the band edges over many further k-points): 2.5 min on 16 vCPUs (AMD EPYC).", "Together these used 4.9 vCPU-hours and 15 s of an H100.", "Of these, the runs added for a study of the band edges with spin–orbit coupling (methods run: r²SCAN, r²SCAN+SOC) used 75 vCPU-minutes and 15 s of an H100.", "A calculation may also rest on runs that weren't added for it."]}}